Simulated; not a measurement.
{"formula": "Cs2LiCuCl4", "space_group": "Fddd", "property": "orbital make-up of the electronic states", "method": {"name": "r²SCAN+rVV10, with Löwdin's projections of the states", "program": "our DFT code", "known_error": "In our tests on 61 crystals, our DFT code and VASP agreed within 0.05 eV on a centre and 1 point on a share nine times in ten, but another choice of orbitals often changes a share by 10 to 60% of itself, and typically moves a centre by 0.1 eV, or by 0.3 for an early metal's d and 0.7 for a metal's p."}, "notes": ["Our DFT code projects the states on free atoms' orbitals, made orthogonal by Löwdin's method, and our own script averages over energy, so counts and shares are approximate.", "A shell's centre is the mean energy of the middle 80% of its filled states, over all its element's atoms, and its marks are the means around their 10% and 90% points. Its count includes its share of the bonds, so a formally empty shell has one too.", "Energies are from the valence-band top, and states are counted down to −12 eV, or −17 for Cs 5p and Cl 3p. A shell may have gaps between its marks, so its centre is a mean and needn't be a level. Weight in a distant band can pull a mark far out, and the centre too.", "The shares of the highest filled and the lowest empty state are means over any states that are degenerate with them. Those within 0.3 eV can differ, since a flatter band nearby can outweigh that state.", "The empty d shell of Cs isn't projected on, so the other atoms' shares take in part of that weight.", "These states are calculated without spin–orbit coupling, which would split Cs 5p.", "The remaining notes are on the crystal's structure and ground state.", "r²SCAN binds monovalent Cu in halides too weakly against divalent Cu and the metal, by 0.3 to 0.5 eV for each Cu atom in our tests against measurement. So it makes the real CuCl, CuBr and CuI unstable, and halides with less Cu too stable.", "r²SCAN+rVV10 puts Cu's and Ag's filled d levels too high, so such a compound's gap is typically 1 to 2 eV too narrow, and can close."], "caution": "Some of these results are doubtful; see the notes after them.", "values": {"filled_shells": {"Cs 5p": {"electrons_per_atom": 6.0, "centre_eV": -8.43, "lower_mark_eV": -8.7, "upper_mark_eV": -8.1}, "Cu 3d": {"electrons_per_atom": 9.9, "centre_eV": -0.53, "lower_mark_eV": -3.0, "upper_mark_eV": -0.1}, "Cl 3p": {"electrons_per_atom": 5.7, "centre_eV": -3.59, "lower_mark_eV": -4.5, "upper_mark_eV": -2.3}}, "shares_within_0.3_eV_of_the_valence_band_top_percent": {"Cu 3d": 80, "Cl 3p": 17, "the rest": 2}, "shares_within_0.3_eV_of_the_conduction_band_bottom_percent": {"Cl 3p": 4, "the rest": 96}, "shares_of_the_highest_filled_state_percent": {"Cu 3d": 76, "Cl 3p": 22, "the rest": 2}, "shares_of_the_lowest_empty_state_percent": {"Cl 3p": 2, "the rest": 98}}, "structure": {"origin_choice": 2, "cell": {"a": 5.675, "b": 13.386, "c": 23.848}, "sites": [["Cs", "16g", 0.125, 0.125, 0.4483], ["Li", "8a", 0.125, 0.125, 0.125], ["Cu", "8b", 0.125, 0.125, 0.625], ["Cl", "32h", 0.122, 0.2748, 0.9281]], "relaxed_in": "r²SCAN+rVV10", "starting_structure": "a calculated one from the Alexandria database"}, "ground_state": {"method": "r²SCAN+rVV10", "program": "our DFT code", "energy_above_hull_meV_per_atom": 11, "magnetic_order": "none"}, "notes_on_the_results": {"notes": ["The highest energy at which Cs 5p holds most of the states is −8.18 eV, and the next band begins 2.95 eV above that.", "The rest of the states lies in shells that aren't named, such as most elements' outer s, or in no orbital, as between the atoms. At the conduction-band bottom it is so large that the named shells are a poor description. Most metals' empty p shells aren't projected on, so their neighbours' counts and shares take in part of that weight."]}, "run_times": {"this_property": ["Our DFT code, r²SCAN+rVV10 single point with density of states (16 atoms, 5×5×5 k-mesh, 11×11×11 k-mesh for the density of states): 56 s on 16 vCPUs (Intel Xeon)."]}}